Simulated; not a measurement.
{"formula": "KGdF4", "space_group": "Pnma", "property": "refractive index and optical absorption", "method": {"name": "r²SCAN by independent particles, moved to HSE06's gap, without excitons, local fields, phonons or spin–orbit coupling", "program": "dft", "known_error": "We have no test on magnets, and in our tests on 54 other crystals with direct gaps over 1.2 eV, it missed the refractive index measured below the gap by 3% on average."}, "notes": ["In a magnet one shift for all transitions is crude, and those within an ion's own shell, which colour many such crystals, are missing. r²SCAN misplaces the f levels of Gd, so the transitions from or to them are unreliable.", "The onsets rest on HSE06's gap, which is too narrow in such halides, and leave out excitons, which lower a real edge and so take back part of that error. In our tests on five, that gap lay from 1.5 eV under the measured edge of absorption to 0.3 above it.", "Coordinates of k are in the reciprocal axes of the conventional cell.", "The remaining notes are on the crystal's structure and ground state.", "The gap of a halide in r²SCAN is typically 25 to 35% too narrow, by our tests.", "r²SCAN can choose the wrong magnetic order, or give one to a crystal that really has none."], "caution": "The crystal's structure or ground state is in some doubt; see the notes after the results.", "values": {"refractive_index_at_long_wavelengths": 1.49, "electronic_permittivity": 2.23, "refractive_index_at_589_nm": 1.5, "refractive_index_at_589_nm_by_polarisation": {"along a": 1.49, "along b": 1.5, "along c": 1.5}, "birefringence_at_long_wavelengths": 0.009, "birefringence_at_589_nm": 0.009, "abbe_number": 120, "onset_of_direct_absorption_at_1_per_μm_eV": 9.52, "onset_above_band_gap_eV": 0.11, "onset_of_direct_absorption_at_10_per_μm_eV": 9.83, "direct_absorption_at_589_nm_per_μm": 0, "efficiency_of_an_ideal_solar_cell_0.5_μm_thick_by_direct_absorption_percent": 0.0}, "structure": {"cell": {"a": 6.139, "b": 3.647, "c": 15.397}, "sites": [["K", "4c", 0.2234, 0.25, 0.2019], ["Gd", "4c", 0.2512, 0.25, 0.9402], ["F", "4c", 0.0042, 0.25, 0.0578], ["F", "4c", 0.092, 0.25, 0.8091], ["F", "4c", 0.1057, 0.25, 0.3673], ["F", "4c", 0.1353, 0.25, 0.5371]], "relaxed_in": "r²SCAN", "starting_structure": "a calculated one from the Materials Project"}, "ground_state": {"method": "r²SCAN", "program": "dft", "energy_above_hull_meV_per_atom": 0, "magnetic_order": "ferromagnetic", "kind_of_order_is_decided_in_this_method": false}, "notes_on_the_results": {"notes": ["Every transition is moved up by 3.12 eV, which makes the least direct gap 9.49 eV, as in HSE06. The band gap in HSE06 is 9.42 eV, and without phonons nothing is absorbed between the two.", "The transition across r²SCAN's least direct gap, at a point near k = (0, 0.27, 0), is forbidden or nearly so: its Kane energy 2|p|²/m is under 0.01 eV. The first transition at that point whose mean Kane energy is 1 eV or more lies 2.25 eV higher.", "Some polarisation reaches 1 per μm at 9.49 eV, and at 9.58 eV all of them do, a spread of 0.09 eV. By axis, it is first reached at 9.58 eV along a, 9.52 eV along b and 9.49 eV along c.", "Up to 16 eV, the mean ε₂, smoothed by 0.1 eV, has peaks of 0.35 at 10.3 eV and 3.3 at 14.3 eV.", "The remaining notes are on the crystal's structure and ground state.", "The magnetic order is undecided, since the lowest states are too close to rank with confidence."]}, "run_times": {"this_property": ["HSE06 single point with band energies (24 atoms, 18 k-points, bands at 8 k-points, spin-polarised): 39 s on 16 vCPUs (AMD EPYC).", "r²SCAN single point with independent-particle optics (24 atoms, 120 k-points, 251 bands, k·p interpolation between the k-points, spin-polarised): 2.4 min on 16 vCPUs (Intel Xeon).", "r²SCAN single point with independent-particle optics (24 atoms, 120 k-points, 1 k-point for the optics, 99 empty bands, spin-polarised): 1.8 min on 16 vCPUs (Intel Xeon).", "Together these used 78 vCPU-minutes."]}}